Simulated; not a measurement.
{"formula": "In8GaSn6", "space_group": "R-3", "property": "optical response and colour of a metal", "method": {"name": "r²SCAN", "program": "dft", "known_error": "In our tests on 21 metals, its reflectance near 633 nm missed the measured one by 4 percentage points in the median, but by 19 to 28 in copper, TiN and AuAl₂, and in an earlier test by 38 in VN."}, "notes": ["The spectrum is that of independent particles, without local fields or spin–orbit coupling. The free electrons' damping isn't calculated, but taken as 0.1 eV. The transitions between bands are smeared by 0.1 eV, and their lifetimes, which would smooth peaks and dips, are left out.", "A reflectance is a flat surface's at normal incidence, and the colour is that of its mirror reflection in daylight. They and ε are means over polarisations. The film is free-standing and has that mean ε, and the sunlight is AM1.5G. The sphere is far smaller than the wavelength, and a value for a range is a mean over photon energy.", "The lowest plasmon is taken as the first energy at which ε₁ rises through zero with an ε₂ under 2, or under 5 if that zero is sharp. The strongest peak of energy loss can lie far higher. Over 8 eV ε₁ often grazes zero, so the plasmon can be many eV wide, and another zero could have counted. Its energy hasn't been tested against measurement.", "The remaining notes are on the crystal's structure and ground state.", "r²SCAN puts grey tin, the reference for Sn, about 0.1 eV per atom too far below white tin, the metal (against the real difference in Mehl et al., arXiv:2010.07168). So a metal's formation energy can be about 0.1 eV too high for each Sn atom, as our fit to measured intermetallics also finds, with a wide scatter. That changes its energy above the hull only where elemental Sn is a competing phase."], "caution": "The crystal's structure or ground state is in some doubt; see the notes after the results.", "values": {"unscreened_plasma_energy_of_free_electrons_eV": 4.76, "least_unscreened_plasma_energy_over_polarisations_eV": 4.37, "polarisation_of_plasmon_and_onset": "along c", "lowest_plasmon_eV": 11.92, "interband_onset_eV": null, "reflectance_percent": {"450 nm": 82, "550 nm": 82, "633 nm": 83, "650 nm": 83}, "permittivity_at_633_nm": {"ε1": -37, "ε2": 30}, "interband_ε2": {"0.5 eV": 164, "0.75 eV": 132, "1 eV": 98, "1.25 eV": 82, "1.5 eV": 61, "2 eV": 28, "3 eV": 9.5, "5 eV": 1.9}, "plasmonic_quality_−ε1/ε2_at_633_nm": 1.2, "colour_CIELAB": {"L*": 93, "a*": 0, "b*": 0, "C*": 0}, "sunlight_absorbed_by_an_opaque_piece_percent": 18, "daylight_through_a_10_nm_film_percent": 11, "width_of_hyperbolic_range_eV": 0.0, "absorption_of_a_small_sphere_in_water_um2_per_um3": {"400 to 700 nm": 5.7, "700 to 1350 nm": 1.5}, "mean_interband_ε2_from_800_to_2500_nm": 103}, "structure": {"cell": {"a": 8.825, "c": 18.383}, "sites": [["In", "6c", 0, 0, 0.4187], ["In", "18f", 0.0706, 0.2459, 0.1475], ["Ga", "3a", 0, 0, 0], ["Sn", "18f", 0.0859, 0.7962, 0.6945]], "relaxed_in": "r²SCAN", "starting_structure": "a calculated one from the Alexandria database"}, "ground_state": {"method": "r²SCAN", "program": "dft", "energy_above_hull_meV_per_atom": 111, "magnetic_order": "none"}, "notes_on_the_results": {"notes": ["The free electrons' plasma energy is 4.76 eV (4.4 across c and 5.5 along c). The plasmon is given for light polarised along c, where the crystal conducts best. With the transitions between bands, the lowest plasmon lies at 11.92 eV, where that polarisation's ε₁ rises through zero and ε₂, with the free electrons' part, is 0.13.", "For light polarised along c, the ε₂ of the transitions between bands is already over 1 at 0.3 eV, the lowest energy that is looked at, so no onset is given. A clear window, in which it stays under 1 just above the plasmon, is looked for only where the plasmon lies under 5 eV.", "At 633 nm, depending on the polarisation, it reflects 81% across c and 86% along c, a contrast of 6 points by the unrounded values.", "The absorption of a small sphere of it in water has no strong, clear peak between 0.5 and 5 eV, but rises to 73 μm² per μm³ by 5 eV. The sphere's plasmon needs ε₁ near −3.5 and a small ε₂.", "The remaining notes are on the crystal's structure and ground state.", "Started from a learned potential's guess instead, DFT relaxes the crystal into another form, with space group R-3m and 27.37 Å³ per atom, which is 4 meV per atom lower."]}, "run_times": {"this_property": ["r²SCAN single point with independent-particle optics (15 atoms, 162 k-points, 215 bands, k·p interpolation between the k-points): 2.2 min on 16 vCPUs (Intel Xeon)."]}}